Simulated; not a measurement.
{"formula": "AgV(SO4)2", "space_group": "R-3", "property": "lattice thermal conductivity", "of": {"temperature_K": 300}, "method": {"name": "harmonic phonons by finite displacements in r²SCAN+U", "program": "Our DFT code for the forces and phonopy 4.13 for the interpolation, with our own scripts for the force constants and sums", "known_error": "In our tests of r²SCAN, 11 of 136 crystals with a measured structure had an imaginary mode, and in 7 crystals whose lowest mode was at 20i to 73i cm⁻¹, VASP's lay within 9 cm⁻¹ of it."}, "notes": ["Wavevectors q are in the reciprocal axes of the conventional cell.", "The remaining notes are on the crystal's structure and ground state.", "In our tests on oxides, the gap in r²SCAN with a U missed measured ones by 0.5 eV on average, and was about as often too wide as too narrow.", "r²SCAN+U can choose the wrong magnetic order, or give one to a crystal that really has none."], "caution": "The crystal's structure or ground state is in some doubt; see the notes after the results.", "values": {"conductivity_W_per_m_K": null}, "structure": {"cell": {"a": 4.747, "c": 21.765}, "sites": [["Ag", "3a", 0, 0, 0], ["V", "3b", 0, 0, 0.5], ["S", "6c", 0, 0, 0.2451], ["O", "6c", 0, 0, 0.3118], ["O", "18f", 0.0215, 0.305, 0.2216]], "relaxed_in": "r²SCAN+U (U = 1 eV on V)", "starting_structure": "a calculated one from the Alexandria database"}, "ground_state": {"method": "r²SCAN+U", "program": "our DFT code", "energy_above_hull_meV_per_atom": 7, "magnetic_order": "ferromagnetic", "kind_of_order_is_decided_in_this_method": false}, "notes_on_the_results": {"notes": ["No conductivity was calculated, since the Boltzmann equation needs every phonon to be real.", "There are imaginary modes at 1 of the 4 wavevectors that were calculated. The lowest calculated mode is 21i cm⁻¹ at q = (0, 1/2, 1). It has 45% of its kinetic energy on O, 34% on Ag and 11% on V. O moves furthest. So the crystal would probably distort at 0 K, unless zero-point motion prevents it. Heat can make such a structure stable, which harmonic phonons can't show.", "The remaining notes are on the crystal's structure and ground state.", "The crystal lies 7 meV per atom above another structure of this formula, one from the Materials Project in space group C2/m.", "The magnetic order is undecided, since the lowest states are too close to rank with confidence."]}, "run_times": {"this_property": ["Our DFT code, r²SCAN+U single point (12 atoms, 200 k-points, spin-polarised): 24 s on 4 vCPUs (AMD EPYC).", "Our DFT code, r²SCAN+U single point, 59 runs (spin-polarised): from 14 s (12 atoms, 200 k-points) to 61 s (24 atoms, 100 k-points) on 16 vCPUs, summing to 38 min.", "Our DFT code, PBEsol+U single point, 4 runs (12 atoms, spin-polarised): from 6 s (32 k-points, light settings) to 8 s (81 k-points) on 4 vCPUs (AMD EPYC), summing to 28 s.", "Our DFT code, PBEsol+U search for the lowest filling of the orbitals, 2 runs (12 atoms, 25 k-points, spin-polarised, light settings): 3 to 13 s each on 4 vCPUs (AMD EPYC).", "Our DFT code, PBEsol+U relaxation (12 atoms, 81 k-points, spin-polarised, 8 steps): 20 s on 4 vCPUs (AMD EPYC).", "Our DFT code, PBEsol+U relaxation (12 atoms, 256 k-points, spin-polarised, 2 steps): 9 s on 16 vCPUs (AMD EPYC).", "Our DFT code, PBEsol+U single point with band energies (12 atoms, 256 k-points, bands at 68 k-points, spin-polarised): 11 s on 16 vCPUs (AMD EPYC).", "Our DFT code, PBEsol+U single point with band energies (12 atoms, 256 k-points, bands at 12 k-points, spin-polarised): 16 s on 4 vCPUs (AMD EPYC).", "Our DFT code, PBEsol+U DFPT permittivity and Born charges with their ground state (12 atoms, 108 k-points, further k-points of its own for the field's response, spin-polarised): 23 s on 16 vCPUs (AMD EPYC).", "phonopy, phonon spectrum and thermal properties from given force constants (12 atoms): 26 s on 4 vCPUs (Intel Xeon).", "phonopy, phonon density of states from given force constants (12 atoms): 12 s on 4 vCPUs (Intel Xeon).", "Together these used 10 vCPU-hours."]}}